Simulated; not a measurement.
{"formula": "HfMnSb2", "space_group": "P-3m1", "property": "dilute substitutional solute", "of": {"solute": "W"}, "method": {"name": "r²SCAN supercell, relaxed in a fixed cell and corrected for its strain", "program": "dft", "known_error": "In pure non-magnetic metals, plain r²SCAN missed 22 measured heats of solution by 0.13 eV on average and up to 0.5, 32 changes of volume by 0.6 Å³ and up to 3.8, with transition metals' the worst, and 18 bindings with a vacancy by 0.07 eV and up to 0.2, and all three heats at saturation were 0.3 to 0.7 eV too high; no compound was checked; no magnet was checked in this functional."}, "notes": ["One atom of W took the place of one of Mn or Hf or Sb in a ferromagnetic supercell of 48 atoms that repeats every 10.4 Å, and the atoms were relaxed in the fixed cell. Each of three unlike sites was calculated.", "The values leave out spin–orbit coupling.", "The remaining notes are on the crystal's structure and ground state.", "r²SCAN can give a metal moments that are too large, or that the real one lacks, and can choose the wrong order."], "structure": {"cell": {"a": 4.076, "c": 6.513}, "sites": [["Hf", "1a", 0, 0, 0], ["Mn", "1b", 0, 0, 0.5], ["Sb", "2d", "1/3", "2/3", 0.2636]], "relaxed_in": "r²SCAN", "starting_structure": "a calculated one from the Materials Cloud three-dimensional crystals database, as copied in the data set Massive Atomic Diversity"}, "values": {"replaces": "Mn", "heat_of_solution_from_its_element_eV": 1.68, "chemical_potential_of_the_replaced_atom_for_that_heat_from_its_element_eV": -0.35, "heat_of_solution_at_saturation_eV": 1.68, "change_of_volume_Å3_per_solute_atom": -2.3, "solute_moment_μB": 1.2}, "ground_state": {"method": "r²SCAN", "program": "dft", "energy_above_hull_meV_per_atom": 0, "magnetic_order": "ferromagnetic"}, "notes_on_the_results": {"notes": ["Its heat of solution on Mn is 1.68 eV, counted from bcc W (space group Im-3m). That is for the growth of the host that favours the solute most, with a chemical potential, counted from the element at 0 K, of −0.35 eV for Mn, in equilibrium with solid MnSb from the Materials Project and solid Hf₅Sb₉ from the Materials Project. The heat would be 1.81 eV on Hf and 3.60 eV on Sb, in the growth that favours each. So those differences needn't be site preferences. The W prefers the site of Mn to that of Hf by 0.14 eV where the host is grown poorest in Mn or Hf, and the site of Mn to that of Hf by 0.24 eV where it is poorest in Sb. None of the compounds of W that were calculated would form first in that growth, so the heat at saturation is the same. The higher the heat at saturation, the less dissolves.", "With the W on Mn, relaxing moves the nearest atoms: 6 Sb by 0.01 Å inwards; 2 Hf by 0.09 Å inwards. The W stays on the site, and as nearest neighbours has 6 Sb at 2.80 Å and 2 Hf at 3.17 Å. By the cell's stress and the host's bulk modulus, each atom of W would shrink the crystal by 2.3 Å³, or 10% of a mean atom's volume. The W has a moment of 1.21 μB, along the host's. It changes the crystal's net moment by −2.72 μB.", "On Hf the W would change the volume by −8.4 Å³, has a moment of 0.95 μB against the host's, and has 6 Sb at 2.84 Å and 2 Mn at 3.23 Å. On Sb it would change the volume by −12.7 Å³, ends 0.59 Å off the site, has a moment of 0.59 μB against the host's, and has 3 Mn at 2.70 Å and 3 Hf at 2.83 Å.", "No site between the atoms was calculated. Each cell was relaxed again after the W had been pushed 0.3 Å off its place, so that no symmetry could hold it. That gained no more than 0.02 eV. A lower form may still have been missed. Zero-point motion and the entropy of vibrations are left out."]}, "run_times": {"this_property": ["Choice of a supercell: 3 s on 16 vCPUs (Intel Xeon).", "r²SCAN single point, 12 runs (spin-polarised): from 30 s (48 atoms, 3×3×3 k-mesh) to 3.3 min (48 atoms, 112 k-points) on 16 vCPUs, summing to 14 min.", "r²SCAN relaxation in a fixed cell, 9 runs (48 atoms, 3×3×3 k-mesh, spin-polarised): from 48 s (4 steps) to 4.7 min (5 steps) on 16 vCPUs (AMD EPYC), summing to 25 min.", "Together these used 10 vCPU-hours.", "Its runs, timed or not, include those on the perfect crystal, but not any shared ones behind its elements' energies and its competing phases."]}}